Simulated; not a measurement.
{"formula": "MnAlSi", "space_group": "I4mm", "property": "band gap under pressure", "method": {"name": "r²SCAN, from cells of slightly less and more volume with the shape and atoms relaxed, at 0 K", "program": "dft", "known_error": "In our tests of r²SCAN on nine mostly stiff crystals without moments, the gap's dE/d ln V was on average 1.0 eV from the measured one and its dE/dP 7 meV per GPa, though a soft crystal's error per GPa can be many times that."}, "notes": ["The remaining notes are on the crystal's structure and ground state.", "In an intermetallic compound, boride, carbide or silicide of a transition metal, the gap in r²SCAN can be too wide as well as too narrow."], "caution": "Some of these results are doubtful; see the notes after them.", "values": {"gap_slope_with_pressure_meV_per_GPa": 3.1, "gap_slope_with_log_volume_eV": -0.58, "least_direct_gap_slope_with_log_volume_eV": -1.37, "hydrostatic_bulk_modulus_GPa": 188}, "structure": {"cell": {"a": 2.998, "c": 7.924}, "sites": [["Mn", "2a", 0, 0, 0], ["Al", "2a", 0, 0, 0.3272], ["Si", "2a", 0, 0, 0.6419]], "relaxed_in": "r²SCAN", "starting_structure": "a calculated one from the Alexandria database"}, "ground_state": {"method": "r²SCAN", "program": "dft", "energy_above_hull_meV_per_atom": 29, "band_gap_eV": 0.87, "magnetic_order": "none"}, "notes_on_the_results": {"notes": ["With 2% less and more volume (steps of 0.02 in ln V), and the shape and atoms relaxed, the pressure changes by +3.93 and −3.60 GPa, which is a bulk modulus of 188 GPa. Each 1% of volume changes a by 0.32% and c by 0.36%.", "The r²SCAN gap changes by +12 meV when squeezed and by −12 meV when stretched, so dE/d ln V is −0.58 eV and dE/dP is 3.1 meV per GPa.", "The least direct gap changes by +28 meV when squeezed and by −27 meV when stretched, so its dE/d ln V is −1.37 eV and its dE/dP is 7.3 meV per GPa.", "A slope of under 1 eV in the volume is within the method's error, so even its sign is unsure.", "The remaining notes are on the crystal's structure and ground state.", "The crystal lies 29 meV per atom above another structure of this formula, one from our own calculations in space group P4/nmm."]}, "run_times": {"this_property": ["r²SCAN relaxation in a fixed cell, 5 runs (3 atoms, 1,125 k-points): from 4 s (1 step) to 10 s (5 steps) on 4 vCPUs, summing to 32 s.", "r²SCAN single point with band energies, 3 runs (3 atoms, bands at 64 k-points): from 2 s (800 k-points) to 4 s (576 k-points) on 4 vCPUs, summing to 10 s.", "Together these used 2.8 vCPU-minutes."]}}